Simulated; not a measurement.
{"material": "amorphous SiO₂/largely crystalline HfO₂ with an oxide layer of 75% Sc and 25% V", "family": "dipole layers between amorphous silica and largely crystalline hafnia", "design": {"dopant": "V", "codopant": "Sc", "share": 75}, "added_cations_1e14_per_cm2": {"Sc": 5.44, "V": 1.81}, "method": "Learned potentials made this structure. NEP89 quenched the two films, and PET-MAD relaxed them, and then, with every mass set to 25 u, melted the middle of the stack at 5000 K, held it at 3200 K for 4.5 ps, cooled it to 1400 K in 9 ps and then to 100 K, and relaxed it. r²SCAN at 500 eV (PAW, Γ point, dipole correction) then relaxed it for up to 12 steps, towards 0.12 eV/Å. Atoms tagged 0 stayed where the potentials put them, and those tagged 2 moved as one body. The undoped stacks' and crystalline oxides' values were calculated beforehand in the DFT code, with the same PAW files. A threshold shift is the vacuum step of a blank, which is the same stack with a layer of HfO₂, less this stack's.", "check_against_measurements": "This method missed its check: for six elements, differences between mean shifts were 0.32 V off, where 0.25 was allowed and predicting no change gives 0.44. That supports a large change's direction, and not its size. The other quantities are unchecked. Measured with Sc alone, in other stacks: −0.05 V for a whole film of its oxide, with fixed charge taken out (Adachi et al., ECS Transactions 11(4), 157, 2007). No measured shift was compared for V.", "limits": "There is no silicon channel, gate metal or fixed charge, and the layer was put at the interface by hand. The potentials have no explicit long-range electrostatics. PET-MAD's energies favour large dipoles more than r²SCAN's do, so it probably exaggerates differences between layers. The slab's free faces can set its gap. The melt's height is fixed by an assumed volume for each oxide, which the added thickness mostly repeats.", "note": "This is one small glass. Its step scatters from glass to glass by 0.6 to 1.2 V, depending on the layer, so only the mean of many is a prediction. A state's shares are as the DFT code divides it among the atoms, and another division would give other shares.", "zero_of_the_shifts": "The blank only adds HfO₂ to HfO₂, which should shift nothing, yet its vacuum step lies 0.26 ± 0.05 V from that of the stack with no layer, for an unknown cause. So the zero of these shifts is unsure by about that much, and those from the blank were mostly more negative than the measured ones. This layer's mean shift is negative from the blank and positive from the stack with no layer, so the calculation doesn't show which way it moves a threshold.", "threshold_shift_of_all_cells_V": {"mean": -0.195, "standard_error": 0.083, "cells": 126, "mean_from_the_stack_with_no_layer": 0.074}, "r2SCAN": {"vacuum_step_hafnia_less_silica_eV": -0.82, "slab_gap_eV": 2.037, "highest_filled_state_shares": {"O": 0.95, "Si": 0.0, "Hf": 0.05, "Sc": 0.0, "V": 0.0}, "lowest_empty_state_shares": {"O": 0.25, "Si": 0.01, "Hf": 0.02, "Sc": 0.01, "V": 0.71}, "threshold_shift_V": -0.824, "largest_force_left_eV_per_angstrom": 0.12, "dopants": {"Sc": {"effective_coordination_number": 4.75, "oxygen_bond_angstrom": 2.059, "share_of_its_oxygens_on_Si": 0.27, "share_of_its_oxygens_on_Hf": 0.55}, "V": {"effective_coordination_number": 4.25, "oxygen_bond_angstrom": 1.741, "share_of_its_oxygens_on_Si": 0.25, "share_of_its_oxygens_on_Hf": 0.5}}, "Si_O_Si_bridges": 44, "oxygens_on_one_Si": 8, "O_O_bonds": 0}, "structure_from_the_learned_potentials": {"cell_angstrom": [10.5, 10.5, 29.0], "elements": "O O O O O O Si Si Si O O O Si O Si Si Si Si O O O O O Si O O O Si O O Si O O O Si O O O Si O O Si O O O O O Si Si O Si O O O O O Si O O Si O Si O Si Si Si O O Si O O O O Hf Hf O Hf Hf O O Hf O O O Hf O O O O O O O Hf O Hf O O O O O Hf Hf O O O Hf Hf Hf O Hf O Hf O O O Hf O Hf O O O O O Hf O O O O O Hf O O Hf O Hf O O O Hf O O Hf Hf O Sc O O O O O V O Sc V Sc O O O O O O Sc O O Sc Sc", "tags": "1100110000001101000110000111010110110110110000010000101110000101010101111222211212222121212221212122212221121111211212122121111222121111111122121111111111111111111111", "positions_angstrom": [[10.429, 5.827, 12.47], [3.213, 5.726, 10.752], [2.245, 6.961, 5.953], [9.739, 0.756, 5.167], [0.538, 1.178, 10.998], [6.872, 10.14, 10.34], [4.377, 3.445, 6.735], [8.325, 4.834, 6.515], [2.793, 5.748, 6.882], [3.972, 4.904, 6.102], [1.731, 2.239, 8.805], [9.006, 8.667, 5.494], [4.173, 9.375, 11.256], [2.836, 9.832, 12.05], [6.05, 4.673, 8.743], [7.663, 0.278, 11.622], [5.438, 9.182, 6.571], [8.047, 7.608, 6.292], [8.058, 1.578, 6.938], [2.376, 2.91, 11.38], [4.005, 8.09, 10.286], [2.16, 9.079, 7.704], [0.265, 2.458, 6.743], [9.608, 6.411, 8.526], [4.755, 3.789, 8.295], [6.836, 3.852, 9.886], [2.451, 7.312, 12.816], [0.147, 10.14, 11.194], [3.973, 8.956, 5.896], [8.476, 4.308, 11.847], [6.451, 1.424, 6.815], [7.736, 1.861, 11.328], [4.864, 6.237, 12.741], [10.213, 9.863, 7.374], [9.817, 4.949, 11.232], [0.153, 3.785, 10.44], [1.187, 9.284, 5.296], [5.552, 6.068, 9.406], [2.154, 3.185, 12.981], [9.506, 5.06, 7.628], [9.443, 6.066, 10.088], [3.334, 5.991, 12.356], [5.422, 9.258, 8.214], [1.712, 4.614, 7.353], [3.032, 2.526, 6.621], [6.487, 8.022, 6.165], [5.645, 2.652, 6.103], [4.032, 6.608, 9.645], [9.346, 2.083, 6.077], [3.34, 6.514, 8.194], [2.411, 8.58, 6.168], [6.914, 4.845, 7.362], [5.194, 9.032, 12.455], [8.411, 7.38, 7.9], [0.618, 9.359, 9.876], [7.774, 7.31, 13.152], [1.205, 2.531, 10.351], [0.404, 7.352, 8.297], [8.251, 6.157, 5.578], [1.647, 2.975, 7.376], [6.047, 0.08, 6.012], [2.107, 8.862, 13.124], [5.942, 1.275, 8.348], [7.241, 3.397, 11.38], [10.173, 9.781, 5.753], [5.696, 10.47, 9.267], [8.738, 3.546, 5.593], [4.434, 0.135, 10.269], [0.667, 8.96, 8.318], [2.963, 2.05, 13.747], [0.558, 9.209, 12.567], [2.418, 9.272, 14.655], [4.367, 1.513, 18.913], [2.112, 4.456, 22.301], [9.109, 4.45, 22.307], [0.36, 0.314, 22.009], [0.365, 7.039, 23.402], [3.895, 8.103, 19.465], [7.866, 6.749, 16.525], [7.363, 5.565, 22.022], [6.306, 7.749, 16.886], [7.363, 0.316, 22.016], [5.614, 5.895, 23.833], [0.344, 3.036, 21.818], [3.861, 1.786, 23.402], [7.848, 4.069, 17.78], [2.11, 0.646, 23.819], [6.571, 9.047, 15.188], [5.609, 3.084, 23.787], [2.218, 9.619, 20.112], [2.12, 8.339, 23.765], [3.879, 8.288, 21.814], [0.356, 1.787, 23.401], [7.196, 1.57, 19.108], [3.87, 7.041, 23.402], [2.051, 4.334, 20.198], [9.116, 8.336, 23.779], [3.185, 7.145, 17.599], [2.116, 5.899, 23.825], [2.104, 3.086, 23.768], [5.615, 9.701, 22.298], [5.955, 7.624, 13.63], [9.112, 0.641, 23.827], [3.864, 0.316, 22.007], [5.62, 8.337, 23.777], [7.47, 8.196, 19.753], [5.88, 0.255, 18.468], [5.615, 4.45, 22.31], [0.68, 3.365, 13.581], [2.537, 0.389, 18.29], [1.95, 1.921, 19.448], [7.319, 3.395, 19.647], [5.606, 0.641, 23.825], [9.215, 9.222, 20.1], [0.11, 7.293, 14.821], [7.359, 1.787, 23.409], [5.675, 7.217, 18.805], [9.111, 9.7, 22.3], [1.178, 9.437, 17.778], [9.118, 5.894, 23.831], [3.869, 3.037, 21.821], [7.221, 9.226, 18.0], [3.867, 5.563, 22.017], [8.822, 2.814, 16.542], [5.828, 0.591, 16.44], [5.534, 4.129, 20.144], [3.568, 4.433, 18.018], [9.102, 3.084, 23.785], [7.357, 3.034, 21.824], [2.113, 9.705, 22.294], [8.452, 6.57, 19.302], [0.361, 5.562, 22.016], [0.583, 8.464, 19.519], [9.871, 2.137, 18.06], [0.31, 3.094, 19.572], [9.095, 4.005, 20.268], [4.758, 4.016, 15.099], [0.292, 4.605, 18.32], [3.71, 3.24, 19.627], [2.108, 7.11, 19.919], [0.359, 8.287, 21.816], [7.367, 7.041, 23.409], [9.2, 5.785, 17.642], [7.369, 8.285, 21.819], [9.665, 7.597, 13.154], [7.302, 3.226, 14.992], [2.71, 4.754, 13.199], [5.143, 6.899, 15.464], [5.675, 9.466, 20.172], [9.73, 4.438, 15.891], [5.85, 3.138, 14.206], [6.054, 3.576, 12.485], [3.516, 0.691, 14.942], [6.867, 0.299, 15.011], [3.86, 5.483, 16.29], [2.669, 1.172, 16.532], [1.973, 5.761, 15.863], [0.299, 7.11, 17.892], [7.323, 0.074, 13.198], [4.128, 9.549, 18.071], [5.475, 1.412, 14.243], [1.947, 5.686, 18.529], [9.075, 9.995, 11.45], [8.305, 0.886, 15.652], [1.499, 7.84, 16.315], [0.573, 5.146, 14.509]]}, "structure_after_r2SCAN": {"cell_angstrom": [10.5, 10.5, 29.0], "elements": "O O O O O O Si Si Si O O O Si O Si Si Si Si O O O O O Si O O O Si O O Si O O O Si O O O Si O O Si O O O O O Si Si O Si O O O O O Si O O Si O Si O Si Si Si O O Si O O O O Hf Hf O Hf Hf O O Hf O O O Hf O O O O O O O Hf O Hf O O O O O Hf Hf O O O Hf Hf Hf O Hf O Hf O O O Hf O Hf O O O O O Hf O O O O O Hf O O Hf O Hf O O O Hf O O Hf Hf O Sc O O O O O V O Sc V Sc O O O O O O Sc O O Sc Sc", "tags": "1100110000001101000110000111010110110110110000010000101110000101010101111222211212222121212221212122212221121111211212122121111222121111111122121111111111111111111111", "positions_angstrom": [[10.513, 5.752, 12.384], [3.118, 5.717, 10.672], [2.245, 6.961, 5.953], [9.739, 0.756, 5.167], [0.627, 1.189, 11.037], [6.883, 10.073, 10.269], [4.377, 3.445, 6.735], [8.325, 4.834, 6.515], [2.793, 5.748, 6.882], [3.972, 4.904, 6.102], [1.731, 2.239, 8.805], [9.006, 8.667, 5.494], [4.178, 9.374, 11.221], [2.818, 9.801, 11.985], [6.05, 4.673, 8.743], [7.75, 0.231, 11.471], [5.438, 9.182, 6.571], [8.047, 7.608, 6.292], [8.058, 1.578, 6.938], [2.488, 2.932, 11.297], [4.016, 8.082, 10.262], [2.16, 9.079, 7.704], [0.265, 2.458, 6.743], [9.608, 6.411, 8.526], [4.755, 3.789, 8.295], [6.93, 3.84, 9.791], [2.454, 7.269, 12.761], [0.236, 10.147, 11.154], [3.973, 8.956, 5.896], [8.532, 4.232, 11.801], [6.451, 1.424, 6.815], [7.764, 1.816, 11.219], [4.885, 6.212, 12.496], [10.213, 9.863, 7.374], [9.847, 4.904, 11.172], [0.199, 3.766, 10.386], [1.187, 9.284, 5.296], [5.542, 6.044, 9.433], [2.323, 3.123, 12.915], [9.506, 5.06, 7.628], [9.435, 6.053, 10.077], [3.33, 5.963, 12.263], [5.422, 9.258, 8.214], [1.712, 4.614, 7.353], [3.032, 2.526, 6.621], [6.487, 8.022, 6.165], [5.645, 2.652, 6.103], [4.022, 6.598, 9.638], [9.346, 2.083, 6.077], [3.34, 6.514, 8.194], [2.411, 8.58, 6.168], [6.914, 4.845, 7.362], [5.2, 9.047, 12.422], [8.411, 7.38, 7.9], [0.754, 9.374, 9.858], [7.832, 7.203, 12.859], [1.265, 2.531, 10.348], [0.404, 7.352, 8.297], [8.251, 6.157, 5.578], [1.647, 2.975, 7.376], [6.047, 0.08, 6.012], [2.114, 8.82, 13.063], [5.942, 1.275, 8.348], [7.295, 3.358, 11.279], [10.173, 9.781, 5.753], [5.692, 10.468, 9.249], [8.738, 3.546, 5.593], [4.444, 0.146, 10.255], [0.667, 8.96, 8.318], [3.25, 2.049, 13.606], [0.56, 9.183, 12.522], [2.474, 9.217, 14.574], [4.437, 1.439, 18.57], [2.188, 4.352, 21.965], [9.185, 4.346, 21.971], [0.436, 0.21, 21.674], [0.441, 6.935, 23.067], [3.948, 8.017, 19.14], [7.975, 6.593, 16.152], [7.439, 5.461, 21.687], [6.433, 7.582, 16.601], [7.439, 0.212, 21.68], [5.69, 5.792, 23.498], [0.42, 2.932, 21.483], [3.937, 1.682, 23.066], [7.931, 3.957, 17.482], [2.186, 0.542, 23.484], [6.714, 8.891, 14.938], [5.685, 2.98, 23.451], [2.28, 9.53, 19.805], [2.196, 8.235, 23.43], [3.955, 8.184, 21.478], [0.432, 1.684, 23.066], [7.262, 1.484, 18.642], [3.946, 6.937, 23.066], [2.124, 4.253, 19.865], [9.192, 8.232, 23.444], [3.261, 7.079, 17.302], [2.192, 5.795, 23.49], [2.179, 2.982, 23.433], [5.691, 9.597, 21.962], [6.031, 7.525, 13.401], [9.188, 0.537, 23.491], [3.94, 0.212, 21.672], [5.696, 8.234, 23.441], [7.532, 8.119, 19.431], [5.91, 0.147, 18.116], [5.691, 4.346, 21.974], [0.837, 3.222, 13.499], [2.576, 0.323, 18.012], [2.043, 1.839, 19.201], [7.384, 3.268, 19.329], [5.682, 0.537, 23.489], [9.275, 9.129, 19.773], [0.166, 7.229, 14.673], [7.435, 1.683, 23.073], [5.733, 7.122, 18.498], [9.187, 9.596, 21.964], [1.22, 9.36, 17.497], [9.194, 5.79, 23.495], [3.945, 2.933, 21.485], [7.269, 9.127, 17.659], [3.943, 5.459, 21.682], [8.908, 2.68, 16.3], [5.653, 0.398, 16.065], [5.618, 4.025, 19.814], [3.652, 4.363, 17.716], [9.178, 2.98, 23.449], [7.433, 2.93, 21.488], [2.189, 9.601, 21.958], [8.428, 6.465, 18.95], [0.437, 5.458, 21.681], [0.646, 8.371, 19.229], [10.02, 2.002, 17.758], [0.4, 3.013, 19.267], [9.164, 3.903, 19.926], [4.924, 3.877, 14.989], [0.37, 4.503, 17.995], [3.791, 3.156, 19.306], [2.18, 7.022, 19.608], [0.435, 8.183, 21.481], [7.443, 6.937, 23.073], [9.276, 5.673, 17.341], [7.445, 8.181, 21.483], [9.707, 7.52, 13.032], [7.453, 3.095, 14.662], [2.796, 4.728, 13.167], [5.219, 6.796, 15.192], [5.748, 9.393, 19.83], [9.779, 4.323, 15.638], [5.948, 3.023, 13.994], [6.049, 3.556, 12.302], [3.711, 0.613, 14.823], [6.923, 0.14, 14.77], [3.912, 5.388, 15.998], [2.679, 1.144, 16.276], [1.99, 5.651, 15.731], [0.336, 7.026, 17.651], [7.522, -0.061, 13.047], [4.139, 9.481, 17.773], [5.647, 1.282, 13.922], [2.011, 5.596, 18.197], [9.155, 9.99, 11.201], [8.266, 0.737, 15.564], [1.566, 7.802, 16.109], [0.652, 5.042, 14.353]]}, "run_times": ["melt and quench of 2 cells with the learned potential PET-MAD, 64 runs (166 atoms): 2,687 to 6,491 s each on 4 vCPUs (AMD EPYC, Intel Xeon).", "r²SCAN relaxation, 128 runs (166 atoms): 112 to 1,077 s each on 16 vCPUs (AMD EPYC, Intel Xeon).", "HSE06 single point, 4 runs (166 atoms): 555 to 1,062 s each on 16 vCPUs (AMD EPYC, Intel Xeon)."]}